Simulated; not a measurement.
{"film": "amorphous InGaZnO₄", "defect": "one H in an oxygen vacancy", "method": "Plane-wave PAW DFT in VASP 6.6.1, with the potentials In_d, Ga_d_GW, Zn, O and H, at 450 eV, in a periodic amorphous cell of about 72 metal atoms, made self-consistent at the one k-point (¼, ¼, ¼). Each run begins with a rough one in PBEsol, which in a charged cell gives a BRMIX warning, as it starts from neutral atoms. Every run is a single point at a structure that r²SCAN relaxed in our DFT code, in a cell that a learned potential had quenched. A defect's structure is a minimum from a search about one site. It needn't be the lowest there, nor its charge the stable one. The cell has one defect for about 100 O, and a uniform background cancels any charge. Its O are matched to the perfect film's by the least movement, which also names any vacant site, and a distance from the defect is from the nearest of that site and its H. r²SCAN and LAK are meta-GGAs, and HSE06 is a screened hybrid. A shift is a core electron's binding energy, as XPS sees it, less its element's mean in the perfect cell. An initial-state shift has no hole, and is that of the depth of r²SCAN's 1s level, for the metals too. A shift with the hole comes from the cost in total energy of taking an electron from one atom's O 1s, In 3d, Ga 2p or Zn 2p shell and out of the cell, while the valence electrons relax, without spin, and the atoms and the other core electrons are held. That cost less the 1s level's depth is set against its mean over eight O, or two atoms of that metal, drawn at random from the perfect cell, and the difference is added to the initial-state shift. A defect's cell is aligned with the perfect one on the levels of the half of the atoms that lie furthest from the defect. The atoms described are any hydroxyl's O, the nearest metal to any H on metal and, where electrons are trapped, the nearby metal or pair of metals whose spheres gain most s electrons in r²SCAN. Beside an H, those must also match the metals that hold the electrons in our DFT code. If that leaves no O or no metal, the most changed one is added, which is that within 4 Å whose 1s level the defect moves most, up or down. In, Ga and Zn count as bonded to O within 2.65, 2.35 and 2.5 Å, and to H within 2.45, 2.2 and 2.25, and H to O within 1.3.", "film's_making": "The film is modelled by 8 cubic, periodic and stoichiometric cells of 168 atoms, with no surface and no hydrogen of their own. A learned potential cooled each from a melt, at 10 K/ps from 1,900 to 700 K, at no pressure. r²SCAN relaxed the cells to zero pressure, though a cube keeps a shear stress of about 1 GPa, and aged them: it put a vacancy (neutral, and +2) or a proton at each O, or a hydride beside each metal atom, relaxed, undid that and relaxed again, and kept any form that was over 0.04 eV lower with no O–O or metal–metal bond. A wider search can still find lower ones. A sputtered or ALD film isn't made so, and its structure may differ.", "known_errors": "An initial-state shift can have the wrong sign beside a defect: in our first 450 or so defects, r²SCAN's hole added 0.4 to 1.0 eV at a hydroxyl, and took 0.3 to 1.0 eV from a metal with trapped electrons, 0.2 ± 0.1 from a hydride's metal and 0.1 ± 0.2 from an O beside a vacancy. Beside a charged defect that was alone, with no free carriers, the shifts would be roughly 0.2 eV higher for each positive charge and lower for each negative one, which can be 100% of them, and that isn't added. The few drawn atoms leave the zero of the shifts with a hole unsure by about 0.04 eV, or 8% of a shift of 0.5 eV. In five defects' cells, a cutoff of 600 eV or four k-points moved r²SCAN's shifts by at most 0.01 eV, or 2% of their mean size. Between gases, such shifts were within about 5% of those of PySCF with all electrons, though each metal had only two or three gases. No larger cell was tried, and no second code has repeated a film.", "lab_check": "Against hydroxyls' measured O 1s shifts in eight crystalline hydroxides and oxyhydroxides, r²SCAN's were 14% (0.16 eV) off on average, mostly too small, which passes our bar of 25%. LAK's and HSE06's were 12% off. In amorphous InGaZnO₄, ZnGa₂O₄ and ZnAl₂O₄, seven separations of O 1s from a metal's line, less the same in that metal's own oxide, were 92% (0.23 eV) off in r²SCAN, which misses that bar, though the sources themselves scatter by 0.1 to 0.3 eV. The shifts of metal–metal bonds in GaSe and InSe had the right sign and were 33% too small, but are too few for a test. No shift at a vacancy or a hydride was checked.", "series": "XPS shifts: single H atoms in oxygen vacancies in amorphous InGaZnO₄", "cell": {"name": "cell 8, site 101", "atoms_with_no_defect": "In24 Ga24 Zn24 O96", "side_Å": 12.92, "film's_density_g/cm³": 5.84}, "charge": "+1", "hydrogen_is": "H on metal", "metals_about_the_vacant_site_in_the_perfect_film": "In2Zn2", "atoms_within_4_Å_of_the_defect_or_described_below,_by_their_numbers_in_this_cell,_xyz_in_Å": "the vacant site: -0.56 0.26 -0.02; H 167: 0.00 0.00 0.00; In 20: -0.23 -0.79 -1.68; Zn 69: 0.18 -1.44 1.20; Zn 59: 0.59 2.05 -0.62; O 115: 1.41 1.64 1.17; O 114: -0.30 -2.54 -0.35; O 74: -2.29 0.10 -1.92; O 85: -1.31 2.78 -0.04; In 11: -2.95 1.38 -0.21; O 132: -0.68 -0.36 2.61; O 142: 0.28 1.14 -2.44; O 149: 2.43 -1.80 0.06; Zn 62: 0.45 1.23 2.85; O 126: -3.61 -0.64 0.22; O 164: -2.99 1.64 1.91; Ga 42: -2.40 0.23 3.02; O 80: 0.92 -2.20 -2.77; Zn 54: -1.71 1.38 -3.36; Zn 48: 3.34 1.09 1.23; Zn 57: -1.69 3.25 1.96; O 96: 1.21 -2.43 2.64; Ga 40: -3.91 -0.99 -1.65; O 145: 2.15 3.08 -1.26", "about_this_form": ["The perfect film here is a lower form of the cell, to which the search for this defect led, though the drawn atoms are the first form's."], "atoms": [{"line": "O 1s of atom 85", "is": "the most changed O within 4 Å", "neighbours_(and_how_many_O_each_metal_has)": "Ga at 1.91 Å (4 O), Zn at 2.09 Å (5 O), Zn at 2.12 Å (4 O), In at 2.17 Å (5 O)", "from_the_defect_Å": 2.63, "in_the_perfect_film": "Ga at 1.87 Å (4 O), Zn at 2.02 Å (4 O), In at 2.17 Å (6 O), Zn at 2.17 Å (5 O)", "moved_from_there_Å": 0.16, "initial-state_shift_in_r²SCAN_eV": 0.66, "of_which_the_change_from_the_perfect_film_eV": 0.39, "shift_with_the_hole_eV": {"r²SCAN": 0.45, "LAK": 0.47, "HSE06": 0.45}}, {"line": "In 3d of atom 20", "is": "the nearest metal to an H on metal", "neighbours": "O at 2.12, 2.14, 2.20 and 2.25 Å; H at 1.87 Å; nearest metal Zn at 2.98 Å", "from_the_defect_Å": 1.87, "in_the_perfect_film": "O at 2.08, 2.13, 2.14, 2.21 and 2.24 Å; nearest metal Zn at 3.01 Å", "moved_from_there_Å": 0.16, "initial-state_shift_in_r²SCAN_eV": 0.85, "of_which_the_change_from_the_perfect_film_eV": 0.4, "shift_with_the_hole_eV": {"r²SCAN": 0.66, "LAK": 0.64, "HSE06": 0.74}}], "other_atoms_within_4_Å": {"columns": "the atom (and its neighbours), its distance from the defect in Å, its initial-state shift in r²SCAN, and the change in that from the perfect film, in eV", "rows": ["Zn 69 (3 O and 1 H, was 4 O) 1.88 1.08 0.52", "Zn 59 (4 O and 1 H, was 5 O) 2.21 0.42 0.54", "O 115 (InZn3) 2.46 0.07 0.26", "O 114 (In3Zn) 2.58 0.39 0.12", "O 74 (In2GaZn) 2.58 0.67 0.34", "In 11 (5 O, was 6 O) 2.65 0.39 0.38", "O 132 (GaZn3) 2.71 0.79 0.19", "O 142 (InGaZn2) 2.71 0.56 0.36", "O 149 (InGaZn) 3.02 0.39 0.11", "Zn 62 (4 O) 3.14 0.27 0.11", "O 126 (InGa2) 3.19 -0.10 0.17", "O 164 (InGaZn2) 3.40 0.44 0.13", "Ga 42 (4 O) 3.55 0.06 0.12", "O 80 (In3Ga) 3.65 0.40 0.04", "Zn 54 (4 O) 3.71 -0.15 0.14", "Zn 48 (4 O) 3.72 0.15 0.10", "Zn 57 (5 O, was 4 O) 3.75 0.19 0.09", "O 96 (Zn4) 3.79 0.42 0.20", "Ga 40 (5 O) 3.93 0.04 0.13", "O 145 (GaZn2) 3.96 -0.37 -0.03"]}, "initial-state_shifts_in_r²SCAN_of_the_cell's_95_O": {"mean_change_from_the_perfect_film_of_the_12_within_4_Å_eV": 0.19, "greatest_eV": {"here": 1.21, "at_the_same_sites_in_the_perfect_film": 1.21}, "number_over_+0.8_eV": {"here": 2, "at_the_same_sites_in_the_perfect_film": 1}}, "rough_addition_to_the_shifts_beside_the_defect_if_it_were_alone,_with_no_background_or_free_carriers,_as_a_point_charge_in_the_film's_calculated_static_permittivity_eV": 0.2, "mean_seconds_for_one_hole_on_16_vCPUs,_with_the_last_two_starting_from_r²SCAN's_orbitals": {"the start in PBEsol": 210, "r²SCAN": 318, "LAK": 407, "HSE06": 1996}, "run_times": ["r²SCAN ground state, with core levels and field gradients, in VASP, 2 runs (168 atoms): 741 to 893 s each on 16 vCPUs (AMD EPYC).", "single points with a core hole in r²SCAN, then LAK, then HSE06, in VASP, 2 runs (168 atoms): 2,598 to 3,269 s each on 16 vCPUs (Intel Xeon).", "LAK ground state, with core levels and field gradients, in VASP (168 atoms): 1,027 s on 16 vCPUs (Intel Xeon).", "HSE06 ground state, with core levels and field gradients, in VASP (168 atoms): 3,178 s on 16 vCPUs (AMD EPYC)."]}